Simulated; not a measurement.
{"formula": "Zr4RhCu", "space_group": "Cmmm", "property": "orbital make-up of the electronic states", "method": {"name": "r²SCAN, with Löwdin's projections of the states", "program": "our DFT code", "known_error": "In our tests on 61 crystals, our DFT code and VASP agreed within 0.05 eV on a centre and 1 point on a share nine times in ten, but another choice of orbitals often changes a share by 10 to 60% of itself, and typically moves a centre by 0.1 eV, or by 0.3 for an early metal's d and 0.7 for a metal's p."}, "notes": ["Our DFT code projects the states on free atoms' orbitals, made orthogonal by Löwdin's method, and our own script averages over energy, so counts and shares are approximate.", "A shell's centre is the mean energy of the middle 80% of its filled states, over all its element's atoms, and its marks are the means around their 10% and 90% points. Its count includes its share of the bonds, so a formally empty shell has one too.", "Energies are from the Fermi level, and states are counted down to −12 eV, or −17 for Zr 4d. A shell may have gaps between its marks, so its centre is a mean and needn't be a level. Weight in a distant band can pull a mark far out, and the centre too.", "Densities of states are of both spins, and are converged to about 5%, except beside narrow peaks and in dips. Those at the Fermi level are averaged over about 0.1 eV, so beside a steep edge they take in its tail.", "The rest of the states lies in shells that aren't named, such as most elements' outer s, or in no orbital, as between the atoms. Most metals' empty p shells aren't projected on, so their neighbours' counts and shares take in part of that weight."], "caution": "The crystal's structure or ground state is in some doubt; see the notes after the results.", "values": {"filled_shells": {"Zr 4d": {"electrons_per_atom": 3.1, "centre_eV": -1.75, "lower_mark_eV": -3.9, "upper_mark_eV": -0.4}, "Rh 4d": {"electrons_per_atom": 8.3, "centre_eV": -3.07, "lower_mark_eV": -4.0, "upper_mark_eV": -1.5}, "Cu 3d": {"electrons_per_atom": 9.7, "centre_eV": -3.44, "lower_mark_eV": -3.9, "upper_mark_eV": -2.4}}, "states_at_the_fermi_level_per_eV_per_atom": 0.49, "mean_states_per_eV_per_atom_in_ranges_from_the_fermi_level": {"−1.5 to 0 eV": 0.99, "−0.3 to 0 eV": 0.66, "0 to 0.3 eV": 0.46, "0 to 1.5 eV": 0.96}, "shares_at_the_fermi_level_percent": {"Zr 4d": 67, "Rh 4d": 11, "Cu 3d": 2, "the rest": 19}, "states_at_the_fermi_level_per_eV_per_atom_of_its_element": {"Zr 4d": 0.49, "Rh 4d": 0.33, "Cu 3d": 0.062}}, "structure": {"cell": {"a": 4.627, "b": 10.783, "c": 4.641}, "sites": [["Zr", "4i", 0, 0.3466, 0], ["Zr", "4j", 0, 0.1538, 0.5], ["Rh", "2a", 0, 0, 0], ["Cu", "2c", 0.5, 0, 0.5]], "relaxed_in": "r²SCAN", "starting_structure": "a calculated one from the Open Quantum Materials Database"}, "ground_state": {"method": "r²SCAN", "program": "our DFT code", "energy_above_hull_meV_per_atom": 15, "magnetic_order": "none"}, "notes_on_the_results": {"notes": ["Within 1.5 eV of the Fermi level the density of states, per eV and atom and averaged over about 0.1 eV, is highest (1.85) at −0.80 eV. It stays above half of that from −1.08 to −0.53 eV. Within 1.5 eV of the Fermi level it is lowest (0.41) at +0.10 eV.", "The remaining notes are on the crystal's structure and ground state.", "The crystal lies 15 meV per atom above another structure of this formula, one from our own calculations in space group P4/nbm."]}, "run_times": {"this_property": ["Our DFT code, r²SCAN single point with density of states (6 atoms, 8×8×8 k-mesh, 3,584-point k-mesh for the density of states): 26 s on 16 vCPUs (AMD EPYC)."]}}